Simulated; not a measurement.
{"reaction": "[ZnMe(SH)]2 → 2 ZnMe(SH)", "what": "Splitting the dimer of methyl(sulfanyl)zinc, in the gas", "ligands": {"Me": "methyl", "SH": "sulfanyl"}, "about": "Each species is calculated as one uncharged molecule in vacuum, in its lowest form found, whatever its form in a real solid, liquid or vapour. Molecules are chosen to fill series, and some have never been made.", "series": ["Splitting the dimer of Zn(SH)Z, in the gas", "Splitting the dimer of ZnMeZ, in the gas"], "method": {"program": "Our DFT code, in Gaussian basis sets, with all electrons and scalar relativity (X2C).", "structures": "Shapes, conformers and spins were searched with the learned potential OrbMol-v2. The lowest few of each spin were then relaxed in PBE0-D3(BJ), which also gave the harmonic vibrations. That used x2c-TZVPPall on C and H, and the energies' basis on other atoms.", "energies": "Single points on those structures, each with a search for lower electronic states, in x2c-TZVPPall (quadruple zeta from K on) with added diffuse functions, and with no counterpoise correction. Open shells are unrestricted, and so is a singlet where that lowers it. Each species has the spin that is lowest in ωB97M-V, which is the main method. ωB97M(2) is a double hybrid.", "CCSD(T)": "On restricted Hartree–Fock orbitals, in x2c-TZVPPall, plus MP2's change on going to x2c-QZVPPall with added diffuse functions. Hf to Hg instead have cc-pwCVTZ-PP and cc-pwCVQZ-PP, with core potentials. The valence is correlated, with any shells just under it, and the rest is frozen. It isn't extrapolated to a complete basis.", "ωB97M-V in PySCF": "A repeat in a second code, PySCF, on the same structures, in def2-TZVPPD, which has core potentials beyond Kr and otherwise no relativity.", "thermal_terms": "An ideal gas at 1 bar, of rigid rotors with PBE0-D3(BJ)'s unscaled harmonic vibrations. The entropy of modes under about 100 cm⁻¹ is damped by Grimme's formula. Only one conformer counts, so entropies and free energies of floppy molecules are rough. All the methods share these terms, and the spin–orbit shift.", "charges_and_bond_orders": "Intrinsic charges and spin populations come from our DFT code's own form of intrinsic atomic orbitals, and bond orders are Wiberg–Mayer indices in similar orbitals.", "spin_orbit_coupling": "Only degenerate radicals' first-order lowering is counted, from their PBE0 orbitals, or for a free atom from our DFT code's built-in PBE atom."}, "check_against_measurements": "This reaction counts as unchecked, as the check had too few cases like it. On 20 measured enthalpies of splitting dimers (halides of Li, Na, K, Al, Ga, In, Sn and Fe, and Al2Me6), ωB97M-V is off by a mean of 5 kJ/mol (3.1%), and passes the marks that were set beforehand.", "check_of_the_search": "Of 139 random reactions that were searched again, with 2.5 times the effort and other random starts, 0 of 263 species and 2 of 32 saddles came out over 4 kJ/mol lower. The largest fall in a barrier was 41 kJ/mol (13%). The reaction enthalpies moved by a mean of 0.1 kJ/mol (0.04%). That leaves out 1 whose repeat hadn't ended.", "products_less_reactants": {"enthalpy_at_298_K_kJ_per_mol": {"ωB97M-V": 73.7, "PBE0-D3(BJ)": 80.4, "r²SCAN-D4": 79.6, "ωB97M(2)": 75.2, "CCSD(T)": 76.7, "ωB97M-V in PySCF": 84.7}, "agreement": "The 6 values agree on its sign. They span 11 kJ/mol, or 15% of ωB97M-V's.", "its_parts_kJ_per_mol": {"ωB97M-V electronic energy": 79.1, "spin–orbit shift": 0.0, "PBE0-D3(BJ) zero-point energy": -5.5, "heating to 298 K": 0.1}, "PBE0-D3(BJ)_entropy_at_298_K_J_per_mol_K": 180, "ωB97M-V_Gibbs_energy_at_1_bar_kJ_per_mol": {"298 K": 20, "500 K": -18, "700 K": -55}, "D3(BJ)_dispersion's_part_of_PBE0's_value_kJ_per_mol": 15.7}, "ceilings_on_the_rate": {"method": "A rough ceiling, as no path was searched: the equilibrium constant, times the rate at which the two products would rejoin if every collision of hard spheres 5 Å across did so, and at most kT/h. A barrier to rejoining, a change of spin or the need to line up makes the real rate lower, perhaps by powers of ten. It's the forward rate alone, in the high-pressure limit, so a small molecule at a reactor's pressure can be far slower, and a surface far faster. The rates aren't checked against measurements, and an error of 10 kJ/mol changes one 8-fold at 300 °C. The methods share their entropies, whose error can be tenfold too, and isn't in the spread.", "200 °C": {"log10_of_the_rate_per_s": {"ωB97M-V": 10.8, "PBE0-D3(BJ)": 10.1, "r²SCAN-D4": 10.2, "ωB97M(2)": 10.7, "CCSD(T)": 10.5}, "spread_across_methods_in_powers_of_ten": 0.7, "in_ωB97M-V": {"set_by": "the products' parting", "ΔH_kJ_per_mol": 71, "log10_of_the_prefactor_of_exp(−ΔH/RT)_per_s": 18.7}}, "300 °C": {"log10_of_the_rate_per_s": {"ωB97M-V": 12.2, "PBE0-D3(BJ)": 11.6, "r²SCAN-D4": 11.7, "ωB97M(2)": 12.1, "CCSD(T)": 12.0}, "spread_across_methods_in_powers_of_ten": 0.6, "in_ωB97M-V": {"set_by": "the products' parting", "ΔH_kJ_per_mol": 69, "log10_of_the_prefactor_of_exp(−ΔH/RT)_per_s": 18.6}}, "400 °C": {"log10_of_the_rate_per_s": {"ωB97M-V": 13.1, "PBE0-D3(BJ)": 12.7, "r²SCAN-D4": 12.8, "ωB97M(2)": 13.1, "CCSD(T)": 13.0}, "spread_across_methods_in_powers_of_ten": 0.5, "at the cap that kT/h sets": ["ωB97M-V"]}}, "species": [{"species": "[ZnMe(SH)]2", "name": "methyl(sulfanyl)zinc dimer", "formula": "C2H8S2Zn2", "spin": "singlet", "starts_relaxed": {"by the learned potential": 76, "by DFT, until clearly higher": 4}, "in_PBE0-D3(BJ)": {"bonds_to_the_centre": [{"ligand": "Me", "count": 2, "distances_Å": {"Zn–C": 1.94}, "bond_order": 0.61, "relaxed_force_constant_N_per_m": 220, "ligand's_intrinsic_charge_e": -0.56}, {"ligand": "SH", "count": 2, "binds": "bridging", "distances_Å": {"Zn–S": [2.371, 2.372]}, "sum_of_those_bonds'_orders": 0.55, "ligand's_intrinsic_charge_e": -0.67}], "angles_degrees": {"C–Zn–S": [135, 136], "S–Zn–S": [89]}, "distance_between_the_centres_Å": 3.02, "bond_order_between_the_centres": 0.0, "centre's_charge_e": {"intrinsic": 1.22, "Bader": 0.88}, "dipole_moment_D": 0.78, "highest_filled_level_eV": -7.18, "orbital_gap_eV": 6.24, "zero_point_energy_kJ_per_mol": 237.2, "entropy_at_298_K_J_per_mol_K": 471, "strongest_harmonic_infrared_bands_[cm⁻¹,km/mol]": [[253, 56], [565, 85], [682, 40], [710, 72], [3047, 41]], "atoms_Å": "Zn 0.000 0.000 0.000; C -1.101 0.115 -1.594; H -1.226 1.149 -1.919; H -2.090 -0.304 -1.397; H -0.655 -0.454 -2.412; S 1.042 -1.762 1.198; H 1.492 -2.533 0.196; Zn 2.726 -0.096 1.296; C 4.662 -0.073 1.150; H 5.013 -0.832 0.448; H 5.023 0.901 0.819; H 5.109 -0.287 2.124; S 1.019 1.537 1.486; H 1.456 2.479 0.636"}}, {"species": "ZnMe(SH)", "name": "methyl(sulfanyl)zinc", "formula": "CH4SZn", "spin": "singlet", "starts_relaxed": {"by the learned potential": 32, "by DFT, until clearly higher": 3}, "in_PBE0-D3(BJ)": {"bonds_to_the_centre": [{"ligand": "Me", "count": 1, "distances_Å": {"Zn–C": 1.919}, "bond_order": 0.61, "relaxed_force_constant_N_per_m": 235, "ligand's_intrinsic_charge_e": -0.54}, {"ligand": "SH", "count": 1, "distances_Å": {"Zn–S": 2.159}, "bond_order": 0.53, "relaxed_force_constant_N_per_m": 207, "ligand's_intrinsic_charge_e": -0.65}], "angles_degrees": {"C–Zn–S": [179]}, "centre's_charge_e": {"intrinsic": 1.18, "Bader": 0.84}, "dipole_moment_D": 1.81, "highest_filled_level_eV": -7.16, "orbital_gap_eV": 6.51, "zero_point_energy_kJ_per_mol": 115.9, "entropy_at_298_K_J_per_mol_K": 326, "strongest_harmonic_infrared_bands_[cm⁻¹,km/mol]": [[379, 16], [592, 25], [612, 16], [705, 46], [3140, 13]], "atoms_Å": "Zn 0.000 0.000 0.000; C 0.842 -0.268 -1.704; H 0.102 -0.552 -2.455; H 1.587 -1.063 -1.643; H 1.339 0.644 -2.038; S -0.980 0.315 1.898; H 0.091 -0.092 2.601"}}], "notes_on_the_results": {"remarks": ["The dimer is bridged by 2 SH."]}, "run_times": ["search over shapes, conformers and spins, with the learned potential OrbMol-v2, 2 runs (7 to 14 atoms): 23 to 183 s each on 4 vCPUs (AMD EPYC).", "PBE0-D3(BJ) relaxations and vibrations, in our DFT code (14 atoms): 306 s on 8 vCPUs (AMD EPYC).", "single points in four functionals, with PBE0's charges and bond orders, in our DFT code (14 atoms): 106 s on 8 vCPUs (AMD EPYC).", "PBE0-D3(BJ) relaxations and vibrations, in our DFT code (7 atoms): 143 s on 4 vCPUs (AMD EPYC).", "single points in four functionals, with PBE0's charges and bond orders, in our DFT code (7 atoms): 41 s on 4 vCPUs (AMD EPYC).", "CCSD(T) in a triple-zeta basis, and MP2 in a quadruple-zeta one, in our DFT code (14 atoms): 480 s on 16 vCPUs (AMD EPYC).", "CCSD(T) in a triple-zeta basis, and MP2 in a quadruple-zeta one, in our DFT code (7 atoms): 22 s on 8 vCPUs (AMD EPYC)."]}